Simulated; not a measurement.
{"formula": "Eu2ZnGe2OS6", "space_group": "P-42_1m", "property": "relaxed structure and ground state", "method": {"name": "PBE+D3", "program": "dft", "in_general": "The crystal is relaxed with density functional theory in a plane-wave PAW code, using PBE+D3, with spin. That is PBE, a GGA functional, with the D3(BJ) correction for dispersion forces. DFT starts from a learned potential's guess (PET-MAD or PET-OMat) where that lies near the starting structure, and from the starting structure too where the guess goes far. A few collinear magnetic orders are tried wherever a moment survives, and the relaxation keeps the starting symmetry unless such an order lowers it. All this is at 0 K, for perfectly ordered crystals, without zero-point energy, spin–orbit coupling or a Hubbard U.", "caveats": ["The ground state's runs didn't search the filling of the open d or f shell, so a state of lower energy, perhaps with a gap, may have been missed."]}, "caution": "Some of these results are doubtful; see the notes after them.", "values": {"volume_Å3_per_atom": 21.96, "density_g_per_cm3": 4.55, "formation_energy_eV_per_atom": -1.29, "band_gap_eV": 0.0, "magnetic_order": "antiferromagnetic", "net_spin_moment_μB_per_formula_unit": 0.0, "largest_atomic_spin_moment_μB": 6.7}, "structure": {"cell": {"a": 9.309, "c": 6.083}, "sites": [["Eu", "4e", 0.8441, 0.6559, 0.0003], ["Ge", "4e", 0.8705, 0.3705, 0.5802], ["Zn", "2b", 0.5, 0.5, 0.5], ["S", "8f", 0.6709, 0.4363, 0.7571], ["S", "4e", 0.8647, 0.3647, 0.222], ["O", "2c", 0, 0.5, 0.708]], "relaxed_in": "PBE+D3", "starting_structure": "a measured one from the Crystallography Open Database", "before_relaxation": {"space_group": "P-42_1m", "cell": {"a": 9.384, "c": 6.151}, "sites": [["Eu", "4e", 0.8422, 0.6578, 0.002], ["Ge", "4e", 0.8729, 0.3729, 0.5793], ["Zn", "2b", 0.5, 0.5, 0.5], ["S", "8f", 0.6759, 0.4372, 0.7482], ["S", "4e", 0.8651, 0.3651, 0.2311], ["O", "2c", 0, 0.5, 0.6976]]}}, "measured": ["The calculation began from the structure of COD 7249574 (Wang et al., CrystEngComm, 2024, doi:10.1039/D4CE01051E)."], "notes_on_the_results": {"notes": ["Relaxed Eu₂ZnGe₂OS₆: space group P-42_1m, 24 atoms in the primitive cell, 21.96 Å³ per atom, 4.55 g/cm³", "Neighbours: Eu has 1 O at 2.72 Å and 7 S at 2.99 to 3.06 Å. Ge has 1 O at 1.87 Å and 3 S (1 at 2.18 and 2 at 2.23 Å) [GeOS₃ tetrahedron, angles 99 to 118°]. Zn has 4 S at 2.31 Å [ZnS₄ tetrahedron, angles 95 to 117°]. S1 has 1 Ge at 2.23 Å, 1 Zn at 2.31 Å (Ge–S–Zn 109°) and 2 Eu at 2.99 and 3.00 Å. S2 has 1 Ge at 2.18 Å and 3 Eu (2 at 3.03 and 1 at 3.06 Å). O has 2 Ge at 1.87 Å (131° apart) and 2 Eu at 2.72 Å. The shortest Ge–Ge distance is 3.41 Å, Ge–Zn 3.69 Å and Eu–Ge 3.69 Å.", "Formation energy: −1.290 eV per atom, from bcc Eu (space group Im-3m, antiferromagnetic in PBE+D3), hcp Zn (space group P6_3/mmc), Ge (space group Fd-3m), O₂ molecules and orthorhombic S₈ (space group Fddd).", "Magnetism: undecided, since the lowest states are too close to rank with confidence. One has a net moment of 7.0 μB per formula unit, and the results here are for another, which is antiferromagnetic, with no net moment. Spins are parallel out to 4.97 Å, and opposed in all of the Eu–Eu pairs at 6.08 Å and in none at 7.03 Å. The spins form alternating (001) layers, 6.1 Å apart. The moments within atomic spheres, whose radii are about 0.4 of each atom's shortest bond and so grow with it, are Eu ±6.70 μB.", "This is the lowest state found from 11 collinear starts. On the structure relaxed from parallel spins, rougher runs with fewer k-points give the states these energies in meV per Eu, by the share of Eu–Eu pairs that are opposed: this order (none at 4.11 Å, none at 4.97 Å, all at 6.08 Å and none at 7.03 Å), −3.0; all at 4.11 Å, half at 4.97 Å, all at 6.08 Å and all at 7.03 Å, −2.9; none at 4.11 Å, half at 4.97 Å, all at 6.08 Å and all at 7.03 Å, −2.8; all at 4.11 Å, half at 4.97 Å, all at 6.08 Å and none at 7.03 Å, −2.8; parallel, 0. With the full k-points, and relaxed only where that promised a gain, this state lies 3.2 meV per Eu below parallel spins. Relaxing this order promised next to no gain, so its structure is the one to which the parallel start relaxed. The list leaves out further states, from −2.6 up.", "Band gap (PBE+D3): none, or under 0.05 eV, as the valence and conduction bands touch or nearly do. They are at most 0.03 eV apart, and the search goes no further. The density of states at the Fermi level, averaged over about 0.1 eV, is 0.15 per eV per atom. But PBE puts europium's filled 4f states too high, which often closes a gap. The electrons here nearly fill whole bands, so the real crystal may well be a semiconductor."], "on_the_method": {"caveats": ["The density of states at the Fermi level, averaged over about 0.1 eV, is 0.15 per eV per atom. But PBE puts europium's filled 4f states too high, which often closes a gap."]}}, "run_times": {"this_calculation": ["The learned potential PET-OMat, first guess at the structure, which DFT may not use (24 atoms): 8 s on 4 vCPUs (Intel Xeon).", "PBE+D3 single point, 3 runs (24 atoms, spin-polarised): from 43 s (16 k-points) to 60 s (72 k-points, light settings) on 4 vCPUs (Intel Xeon), summing to 2.6 min.", "PBE+D3 single point, 14 runs (spin-polarised): from 19 s (48 atoms, 36 k-points, light settings) to 1.7 min (24 atoms, 200 k-points) on 16 vCPUs, summing to 9.0 min.", "PBE+D3 relaxation (24 atoms, 72 k-points, spin-polarised, 7 steps): 39 s on 16 vCPUs (AMD EPYC).", "PBE+D3 single point with band energies (48 atoms, 100 k-points, bands at 43 k-points, spin-polarised): 3.9 min on 16 vCPUs (Intel Xeon).", "s-dftd3, D3 dispersion energies at several volumes (24 atoms): 2 s on 4 vCPUs (Intel Xeon).", "Together these used 3.8 vCPU-hours."]}}